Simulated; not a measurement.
{"formula": "SbI3Br2Cl6", "space_group": "P-1", "property": "band gap", "method": {"name": "HSE06, without phonons or spin–orbit coupling, but for the values that name the coupling", "program": "dft", "known_error": ""}, "notes": ["HSE06's band edges were sought on its k-mesh, at points where the ground state's bands lie at or near their edges, and where its own levels pointed to a narrower gap. So a place that symmetry doesn't fix is usually taken from those bands, and is only rough.", "The change that spin–orbit coupling makes to the gap is from HSE06 made self-consistent with it.", "Coordinates of k are in the reciprocal axes of the conventional cell."], "values": {"band_gap_eV": 2.09, "gap_type": "indirect, but nearly direct", "valence_top_at": "near k = (0.21, −0.12, 0.07)", "conduction_bottom_at": "near k = (0.12, 0.02, 0.12)", "least_direct_gap_eV": 2.11, "least_direct_gap_at": "near k = (0.19, −0.08, 0.12)", "band_gap_with_spin_orbit_eV": 2.02, "least_direct_gap_with_spin_orbit_eV": 2.04}, "structure": {"cell": {"a": 7.147, "b": 7.251, "c": 7.714, "alpha": 88.02, "beta": 83.32, "gamma": 81.6}, "sites": [["Sb", "1a", 0, 0, 0], ["I", "1g", 0, 0.5, 0.5], ["I", "2i", 0.3345, 0.2688, 0.3292], ["Br", "2i", 0.489, 0.7509, 0.4066], ["Cl", "2i", 0.098, 0.9765, 0.6982], ["Cl", "2i", 0.1539, 0.2788, 0.0061], ["Cl", "2i", 0.2881, 0.8055, 0.0568]], "relaxed_in": "r²SCAN+rVV10", "starting_structure": "a measured one from the Crystallography Open Database"}, "ground_state": {"method": "r²SCAN+rVV10", "program": "dft", "energy_above_hull_meV_per_atom": 0, "band_gap_eV": 1.32, "band_gap_with_spin_orbit_eV": 1.27, "magnetic_order": "none"}, "notes_on_the_results": {"notes": ["At their nearest, the two edges' k-points lie 0.17 Å⁻¹ apart."]}, "run_times": {"this_property": ["HSE06 single point with band energies (12 atoms, 48 k-points, bands at 7 k-points): 25 s on 32 vCPUs (Intel Xeon).", "HSE06 single point with band energies (12 atoms, 12 k-points, bands at 3 k-points): 13 s on 16 vCPUs (AMD EPYC).", "HSE06+SOC single point with band energies (12 atoms, 12 k-points, bands at 3 k-points): 87 s on 16 vCPUs (AMD EPYC).", "Together these used 40 vCPU-minutes."]}}